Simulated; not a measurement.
{"formula": "Ag2CdSiSe3S", "space_group": "Cm", "property": "point defect", "of": {"defect": "interstitial H"}, "method": {"name": "r²SCAN+rVV10 supercell at one k-point, searched from several starting structures in PBEsol, corrected for its size, and set against HSE06's band edges", "program": "VASP 6.6.1, with our DFT code for the band edges and the permittivity, and pydefect 0.10.1 for the correction", "known_error": "Hydrogen's levels were 0.07 eV from measured ones on average in eight semiconductors; formation energies were 0.5 eV off for Schottky and Frenkel pairs, nearly all in halides, and a like calculation of neutral oxygen vacancies was 0.8 eV off."}, "notes": ["Charges from +1 to −1 were calculated, in a supercell of 48 atoms whose images lie 10.8 Å apart. There, at one mean-value k-point, away from Γ, VASP relaxed twelve defect structures with PBEsol, and then, with r²SCAN+rVV10, the best at each charge that the defect held. A relaxation stops, often at its first step in the second functional, once it is predicted to gain under 4 meV more in the first or 8 meV in the second, and that gain is counted. One that runs out of steps may have up to 50 meV left. The size correction (after Kumagai and Oba) uses a static permittivity of 8.9 to 10.6 by axis.", "H₂ is taken as no richer than at 1000 K and 1 bar, and all else is at 0 K. Steam and hydrogen's other gaseous compounds are counted only as solids at 0 K, so in a crystal that hydrogen reduces easily the true formation energy is higher.", "Only its likeliest places were calculated, so a lower one may have been missed. Only the nearest neighbours are listed, so longer bonds may be left out.", "The remaining notes are on the crystal's structure and ground state.", "r²SCAN+rVV10 puts Cu's and Ag's filled d levels too high, so such a compound's gap is typically 0.6 to 1.1 eV too narrow, and can close."], "structure": {"cell": {"a": 8.05, "b": 8.149, "c": 7.134, "beta": 123.69}, "sites": [["Ag", "4b", 0, 0.2303, 0], ["Cd", "2a", 0.5122, 0, 0.4839], ["Si", "2a", 1.0114, 0, 0.4836], ["Se", "2a", 0.6703, 0, 0.2408], ["Se", "4b", 0.1157, 0.2221, 0.7178], ["S", "2a", 0.1257, 0, 0.2758]], "relaxed_in": "r²SCAN+rVV10", "starting_structure": "a calculated one from the Open Quantum Materials Database"}, "values": {"host_band_gap_eV": 1.52, "stable_charges": [1, -1], "transition_levels": [{"charges": "+1/-1", "above_valence_band_eV": 1.04, "below_conduction_band_eV": 0.48}], "formation_energy_with_fermi_level_at_valence_band_top_eV": {"+1": 0.7, "-1": 2.79}, "formation_energy_with_fermi_level_in_mid_gap_eV": 1.46, "growth_for_these_energies": {"favours_the_defect": "most", "chemical_potentials_from_elements_at_0_K_eV": {"H": -0.71}, "in_equilibrium_with": ["H₂ gas at 1000 K and 1 bar"]}}, "ground_state": {"method": "r²SCAN+rVV10", "program": "our DFT code", "energy_above_hull_meV_per_atom": 43, "magnetic_order": "none"}, "notes_on_the_results": {"notes": ["Aligned by the mean electrostatic potential, HSE06's valence-band top lies 0.39 eV below r²SCAN+rVV10's, and its conduction-band bottom 0.25 eV above r²SCAN+rVV10's, whose gap is 0.88 eV with the supercell's settings. Unless it is said below, a deep level stays put while those edges move, so its depth changes by that edge's shift.", "The level (+1/−1) takes more than one electron at once (negative U), and there the charge 0 lies 0.45 eV higher by a hydrogen-like estimate.", "At a charge of +1, it has 1 S at 1.37 Å, and one Ag atom has moved 1.0 Å away from it. At a charge of −1, it has 1 Si at 1.50 Å, and one Si atom has moved 0.8 Å towards it."]}, "run_times": {"this_property": ["Our DFT code, r²SCAN single point, 2 runs (8 atoms): 14 s (60 k-points) and 16 s (200 k-points) on 4 vCPUs.", "Our DFT code, r²SCAN single point with band energies, 3 runs (8 atoms): from 15 s (128 k-points, bands at 10 k-points) to 46 s (128 k-points, bands at 173 k-points) on 4 vCPUs, summing to 81 s.", "Our DFT code, HSE06 single point with band energies (8 atoms, 75 k-points, bands at 2 k-points): 1.7 min on 16 vCPUs (AMD EPYC).", "Our DFT code, r²SCAN DFPT Γ-point phonons, permittivity and Born charges with their ground state (8 atoms, 128 k-points, 432-point k-mesh for the density and further k-points of its own for the field's response): 2.0 min on 16 vCPUs (AMD EPYC).", "pydefect, finite-size charge corrections, 13 runs: 2 to 3 s each on 4 vCPUs (AMD EPYC), summing to 38 s.", "Its runs, timed or not, include those on the perfect crystal, and any on an element, but not those behind its hull of competing phases."]}}